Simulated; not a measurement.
{"formula": "Cr3C2", "space_group": "Pnma", "property": "magnetic order and moments", "units": {"net spin moment": "μB per formula unit", "spin moment of Cr": "μB", "spin moment of C": "μB"}, "notes": ["An atom's calculated moment is the spin within a sphere whose radius is about 0.4 of its shortest bond. That isn't what is measured: in an ionic crystal it leaves out part of the ion's spin, a tenth in one test. So no difference from a measured moment is worked out.", "The measured volume is a single paper's, mostly at room temperature, and other papers' can differ from it by 1 or 2%.", "A ground state's magnetic order is among collinear orders.", "A ground state's net spin moment is of the spins alone.", "A ground state's spin moment of Cr is of the spin within an atomic sphere.", "A ground state's spin moment of C is of the spin within an atomic sphere.", "A hybrid's magnetic order is among a few collinear orders from r²SCAN's search.", "The starting structure is a measured one from the Crystallography Open Database, with 20 atoms in the primitive cell.", "Each ground state has the lowest of a few collinear magnetic orders, which needn't be the real crystal's.", "A method without structure_from relaxed the crystal itself. Its time sums all of its runs on this crystal, with any search of magnetic orders. A method with structure_from starts from that ground state, whose runs its time leaves out, and so does one with relaxed_again_from, which then relaxes the crystal by its own method. Runs on elements and free atoms, which many crystals share, are mostly left out too. Machines differ, so like runs' times can differ severalfold. K-points are counted before symmetry."], "calculated": {"the local density approximation": [{"method": "LDA", "program": "our DFT code", "values": {"magnetic order": "none", "net spin moment": 0.0, "spin moment of Cr": 0.0, "spin moment of C": 0.0}, "volume_above_measured_percent": -7.5, "vCPU_hours": 5.0, "longest_run": "Our DFT code, LDA single point (20 atoms, 180 k-points, spin-polarised, light settings): 6.5 min on 4 vCPUs (Intel Xeon)"}], "GGAs": [{"method": "AM05", "program": "VASP 6.6.1", "values": {"magnetic order": "none", "net spin moment": 0.0, "spin moment of Cr": 0.0, "spin moment of C": 0.0}, "volume_above_measured_percent": -5.8}, {"method": "BLYP", "program": "our DFT code", "values": {"magnetic order": "none", "net spin moment": 0.0, "spin moment of Cr": 0.0, "spin moment of C": 0.0}, "volume_above_measured_percent": 1.4, "vCPU_hours": 11, "longest_run": "Our DFT code, BLYP single point (20 atoms, 180 k-points, spin-polarised, light settings): 6.9 min on 4 vCPUs (Intel Xeon)"}, {"method": "PBE", "program": "VASP 6.6.1", "values": {"magnetic order": "none", "net spin moment": 0.0, "spin moment of Cr": 0.0, "spin moment of C": 0.0}, "volume_above_measured_percent": -2.4}, {"method": "PBE", "program": "our DFT code", "values": {"magnetic order": "none", "net spin moment": 0.0, "spin moment of Cr": 0.0, "spin moment of C": 0.0}, "volume_above_measured_percent": -2.5, "vCPU_hours": 9.5, "longest_run": "Our DFT code, PBE single point (20 atoms, 200 k-points, spin-polarised, light settings): 8.0 min on 4 vCPUs (Intel Xeon)"}, {"method": "PBEsol", "program": "our DFT code", "values": {"magnetic order": "none", "net spin moment": 0.0, "spin moment of Cr": 0.0, "spin moment of C": 0.0}, "volume_above_measured_percent": -5.4, "vCPU_hours": 6.2, "longest_run": "Our DFT code, PBEsol single point (20 atoms, 180 k-points, spin-polarised, light settings): 8.5 min on 4 vCPUs (Intel Xeon)"}, {"method": "PBEsol", "program": "VASP 6.6.1", "values": {"magnetic order": "none", "net spin moment": 0.0, "spin moment of Cr": 0.0, "spin moment of C": 0.0}, "volume_above_measured_percent": -5.2}, {"method": "revPBE", "program": "our DFT code", "values": {"magnetic order": "none", "net spin moment": 0.0, "spin moment of Cr": 0.0, "spin moment of C": 0.0}, "volume_above_measured_percent": -1.3, "vCPU_hours": 13, "longest_run": "Our DFT code, revPBE relaxation (20 atoms, 200 k-points, spin-polarised, 8 steps): 8.8 min on 16 vCPUs (Intel Xeon)"}, {"method": "RPBE", "program": "our DFT code", "values": {"magnetic order": "none", "net spin moment": 0.0, "spin moment of Cr": 0.0, "spin moment of C": 0.0}, "volume_above_measured_percent": -0.8, "vCPU_hours": 17, "longest_run": "Our DFT code, RPBE relaxation (20 atoms, 200 k-points, spin-polarised, 10 steps): 11 min on 16 vCPUs (Intel Xeon)"}], "GGAs with dispersion forces": [{"method": "BEEF-vdW", "program": "VASP 6.6.1", "values": {"magnetic order": "none", "net spin moment": 0.0, "spin moment of Cr": 0.0, "spin moment of C": 0.0}, "volume_above_measured_percent": -2.1}, {"method": "optB86b-vdW", "program": "VASP 6.6.1", "values": {"magnetic order": "none", "net spin moment": 0.0, "spin moment of Cr": 0.0, "spin moment of C": 0.0}, "volume_above_measured_percent": -3.7}, {"method": "optB88-vdW", "program": "VASP 6.6.1", "values": {"magnetic order": "none", "net spin moment": 0.0, "spin moment of Cr": 0.0, "spin moment of C": 0.0}, "volume_above_measured_percent": -2.3}, {"method": "PBE+D3", "program": "our DFT code", "values": {"magnetic order": "none", "net spin moment": 0.0, "spin moment of Cr": 0.0, "spin moment of C": 0.0}, "volume_above_measured_percent": -4.7, "vCPU_hours": 9.7, "longest_run": "Our DFT code, PBE+D3 single point (20 atoms, 200 k-points, spin-polarised, light settings): 7.8 min on 4 vCPUs (Intel Xeon)"}, {"method": "rev-vdW-DF2", "program": "VASP 6.6.1", "values": {"magnetic order": "none", "net spin moment": 0.0, "spin moment of Cr": 0.0, "spin moment of C": 0.0}, "volume_above_measured_percent": -3.6}, {"method": "revPBE+D3", "program": "our DFT code", "values": {"magnetic order": "none", "net spin moment": 0.0, "spin moment of Cr": 0.0, "spin moment of C": 0.0}, "volume_above_measured_percent": -5.7, "vCPU_hours": 8.7, "longest_run": "Our DFT code, revPBE+D3 single point (20 atoms, 180 k-points, spin-polarised, light settings): 12 min on 4 vCPUs (Intel Xeon)"}, {"method": "rVV10", "program": "VASP 6.6.1", "values": {"magnetic order": "none", "net spin moment": 0.0, "spin moment of Cr": 0.0, "spin moment of C": 0.0}, "volume_above_measured_percent": -0.6}, {"method": "vdW-DF-cx", "program": "VASP 6.6.1", "values": {"magnetic order": "none", "net spin moment": 0.0, "spin moment of Cr": 0.0, "spin moment of C": 0.0}, "volume_above_measured_percent": -4.6}, {"method": "vdW-DF2", "program": "VASP 6.6.1", "values": {"magnetic order": "none", "net spin moment": 0.0, "spin moment of Cr": 0.0, "spin moment of C": 0.0}, "volume_above_measured_percent": 3.4}, {"method": "vdW-DF3-opt2", "program": "VASP 6.6.1", "values": {"magnetic order": "none", "net spin moment": 0.0, "spin moment of Cr": 0.0, "spin moment of C": 0.0}, "volume_above_measured_percent": -3.9}], "meta-GGAs": [{"method": "MS2", "program": "VASP 6.6.1", "qualified_as": {"magnetic order": "its energy against the other sort of order wasn't established", "net spin moment": "in its own antiferromagnetic order"}, "notes": ["In our tests on magnetic metals, MS2's runs in VASP on one structure settled in states up to 0.17 eV per atom apart."], "values": {"magnetic order": "antiferromagnetic", "net spin moment": 0.0, "spin moment of Cr": 1.31, "spin moment of C": 0.07}, "volume_above_measured_percent": -1.7}, {"method": "OFR2", "program": "VASP 6.6.1", "values": {"magnetic order": "none", "net spin moment": 0.0, "spin moment of Cr": 0.0, "spin moment of C": 0.0}, "volume_above_measured_percent": -3.9}, {"method": "revTPSS", "program": "VASP 6.6.1", "values": {"magnetic order": "none", "net spin moment": 0.0, "spin moment of Cr": 0.0, "spin moment of C": 0.0}, "volume_above_measured_percent": -4.5}, {"method": "r²SCAN", "program": "our DFT code", "qualified_as": {"net spin moment": "in its own antiferromagnetic order"}, "notes": ["In our tests r²SCAN made most magnetic metals' net moments too large, a few by over half. A weak moment can be several times too large, and even a large one may not be real."], "values": {"magnetic order": "antiferromagnetic", "net spin moment": 0.0, "spin moment of Cr": 1.64, "spin moment of C": 0.08}, "volume_above_measured_percent": -0.7, "vCPU_hours": 61, "longest_run": "Our DFT code, r²SCAN relaxation (20 atoms, 200 k-points, spin-polarised, 12 steps): 18 min on 16 vCPUs (AMD EPYC)"}, {"method": "r²SCAN", "program": "VASP 6.6.1", "qualified_as": {"magnetic order": "its energy against the other sort of order wasn't established", "net spin moment": "in its own antiferromagnetic order"}, "notes": ["In our tests r²SCAN made most magnetic metals' net moments too large, a few by over half. A weak moment can be several times too large, and even a large one may not be real."], "values": {"magnetic order": "antiferromagnetic", "net spin moment": 0.0, "spin moment of Cr": 1.64, "spin moment of C": 0.08}, "volume_above_measured_percent": -0.6}, {"method": "r²SCAN", "program": "ABINIT 10.8.3", "qualified_as": {"net spin moment": "in its own antiferromagnetic order"}, "notes": ["In our tests r²SCAN made most magnetic metals' net moments too large, a few by over half. A weak moment can be several times too large, and even a large one may not be real."], "values": {"magnetic order": "antiferromagnetic", "net spin moment": 0.0, "spin moment of Cr": 1.62, "spin moment of C": 0.08}, "volume_above_measured_percent": -0.8}, {"method": "r²SCAN+D3", "program": "our DFT code", "qualified_as": {"net spin moment": "in its own antiferromagnetic order"}, "notes": ["In our tests, without D3, r²SCAN made most magnetic metals' net moments too large, a few by over half. A weak moment can be several times too large, and even a large one may not be real."], "values": {"magnetic order": "antiferromagnetic", "net spin moment": 0.0, "spin moment of Cr": 1.55, "spin moment of C": 0.07}, "volume_above_measured_percent": -2.1, "vCPU_hours": 56, "longest_run": "Our DFT code, r²SCAN+D3 relaxation (20 atoms, 200 k-points, spin-polarised, 14 steps): 30 min on 16 vCPUs (AMD EPYC)"}, {"method": "r²SCAN+D4", "program": "our DFT code", "qualified_as": {"net spin moment": "in its own antiferromagnetic order"}, "notes": ["In our tests, without D4, r²SCAN made most magnetic metals' net moments too large, a few by over half. A weak moment can be several times too large, and even a large one may not be real."], "values": {"magnetic order": "antiferromagnetic", "net spin moment": 0.0, "spin moment of Cr": 1.58, "spin moment of C": 0.08}, "volume_above_measured_percent": -1.7, "vCPU_hours": 53, "longest_run": "Our DFT code, r²SCAN+D4 relaxation (20 atoms, 200 k-points, spin-polarised, 13 steps): 21 min on 16 vCPUs (Intel Xeon)"}, {"method": "r²SCAN+rVV10", "program": "our DFT code", "qualified_as": {"net spin moment": "in its own antiferromagnetic order"}, "notes": ["In our tests, without rVV10, r²SCAN made most magnetic metals' net moments too large, a few by over half. A weak moment can be several times too large, and even a large one may not be real."], "values": {"magnetic order": "antiferromagnetic", "net spin moment": 0.0, "spin moment of Cr": 1.58, "spin moment of C": 0.08}, "volume_above_measured_percent": -1.6, "vCPU_hours": 51, "longest_run": "Our DFT code, r²SCAN+rVV10 single point (20 atoms, 200 k-points, spin-polarised, light settings): 8.8 min on 16 vCPUs (Intel Xeon)"}, {"method": "SCAN", "program": "VASP 6.6.1", "qualified_as": {"magnetic order": "its energy against the other sort of order wasn't established", "net spin moment": "in its own antiferromagnetic order"}, "values": {"magnetic order": "antiferromagnetic", "net spin moment": 0.0, "spin moment of Cr": 1.53, "spin moment of C": 0.08}, "volume_above_measured_percent": -1.6}], "hybrid functionals": [{"method": "B3LYP", "program": "our DFT code", "qualified_as": {"magnetic order": "its energy against the other sort of order wasn't established", "net spin moment": "in its own antiferromagnetic order"}, "values": {"magnetic order": "antiferromagnetic", "net spin moment": 0.0, "spin moment of Cr": 2.29, "spin moment of C": 0.18}, "volume_above_measured_percent": 5.3, "vCPU_hours": 200, "longest_run": "Our DFT code, B3LYP relaxation (20 atoms, 135 k-points, spin-polarised, 7 steps): 80 min on 32 vCPUs (Intel Xeon)"}, {"method": "HSE06+D3", "program": "our DFT code", "qualified_as": {"magnetic order": "its energy against the other sort of order wasn't established", "net spin moment": "in its own antiferromagnetic order"}, "values": {"magnetic order": "antiferromagnetic", "net spin moment": 0.0, "spin moment of Cr": 2.25, "spin moment of C": 0.18}, "volume_above_measured_percent": -1.2, "vCPU_hours": 105, "longest_run": "Our DFT code, HSE06+D3 relaxation (20 atoms, 135 k-points, spin-polarised, 7 steps): 31 min on 32 vCPUs (AMD EPYC)"}, {"method": "HSEsol", "program": "our DFT code", "qualified_as": {"magnetic order": "its energy against the other sort of order wasn't established", "net spin moment": "in its own antiferromagnetic order"}, "values": {"magnetic order": "antiferromagnetic", "net spin moment": 0.0, "spin moment of Cr": 2.21, "spin moment of C": 0.17}, "volume_above_measured_percent": -0.9, "vCPU_hours": 115, "longest_run": "Our DFT code, HSEsol relaxation (20 atoms, 135 k-points, spin-polarised, 7 steps): 43 min on 32 vCPUs (Intel Xeon)"}, {"method": "PBE0", "program": "our DFT code", "qualified_as": {"magnetic order": "its energy against the other sort of order wasn't established", "net spin moment": "in its own antiferromagnetic order"}, "values": {"magnetic order": "antiferromagnetic", "net spin moment": 0.0, "spin moment of Cr": 2.35, "spin moment of C": 0.21}, "volume_above_measured_percent": 2.3, "vCPU_hours": 224, "longest_run": "Our DFT code, PBE0 relaxation (20 atoms, 135 k-points, spin-polarised, 16 steps): 2.2 h on 32 vCPUs (Intel Xeon)"}, {"method": "r²SCAN0", "program": "our DFT code", "qualified_as": {"magnetic order": "its energy against the other sort of order wasn't established", "net spin moment": "in its own antiferromagnetic order"}, "values": {"magnetic order": "antiferromagnetic", "net spin moment": 0.0, "spin moment of Cr": 2.67, "spin moment of C": 0.32}, "volume_above_measured_percent": 10.1, "vCPU_hours": 197, "longest_run": "Our DFT code, r²SCAN0 relaxation (20 atoms, 135 k-points, spin-polarised, 10 steps): 85 min on 32 vCPUs (AMD EPYC)"}, {"method": "r²SCANh", "program": "our DFT code", "qualified_as": {"magnetic order": "its energy against the other sort of order wasn't established", "net spin moment": "in its own antiferromagnetic order"}, "values": {"magnetic order": "antiferromagnetic", "net spin moment": 0.0, "spin moment of Cr": 2.22, "spin moment of C": 0.17}, "volume_above_measured_percent": 2.0, "vCPU_hours": 149, "longest_run": "Our DFT code, r²SCANh single point (20 atoms, 135 k-points, spin-polarised): 46 min on 32 vCPUs (Intel Xeon)"}]}, "without_a_value": [{"methods": ["HSE06 in our DFT code"], "why": "It gave no result. The electrons lost their state as the crystal relaxed in HSE06."}, {"methods": ["LAK in VASP"], "why": "It gave no result. It was stopped before it finished."}, {"methods": ["PBE+U in our DFT code"], "why": "Our set-up doesn't run it: PBE+U's Hubbard U and elements' energies were fitted to oxides, and don't hold in an alloy."}]}